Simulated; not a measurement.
{"formula": "Mg2NiPdGa4", "space_group": "Amm2", "property": "plasma frequency and Fermi velocity", "method": {"name": "r²SCAN", "program": "The DFT code and BoltzTraP2 26.3.1", "known_error": "In our tests on 28 metals, its plasma frequencies missed the measured ones by 13% in the median and were mostly too high, most of all in the magnets Fe and FeSn, at 1.7 and 2.6 times the measured."}, "notes": ["BoltzTraP2 interpolated the bands from 4928 irreducible k-points. The sums over the Fermi surface are at 300 K, without spin–orbit coupling. The plasma frequency is Drude's, unscreened. All electrons are taken to have one mean free path λ, which isn't calculated. Correlations that make electrons heavier are left out."], "values": {"plasma_frequency_eV": 5.77, "rms_fermi_velocity_1e5_m_per_s": 7.97, "resistivity_times_mean_free_path_1e-16_ohm_m2": 12.5, "lowest_plasma_frequency_eV": 4.58, "highest_plasma_frequency_eV": 6.55, "resistivity_times_mean_free_path_along_best_axis_1e-16_ohm_m2": 9.94, "resistivity_times_mean_free_path_along_worst_axis_1e-16_ohm_m2": 17.9}, "structure": {"cell": {"a": 7.139, "b": 3.948, "c": 9.14}, "sites": [["Mg", "2a", 0, 0, 0], ["Mg", "2b", 0.5, 0, 0.1375], ["Ni", "2a", 0, 0, 0.2838], ["Pd", "2b", 0.5, 0, 0.8503], ["Ga", "4c", 0.1857, 0, 0.7097], ["Ga", "4c", 0.2897, 0, 0.425]], "relaxed_in": "r²SCAN", "starting_structure": "a calculated one from the Open Quantum Materials Database"}, "ground_state": {"method": "r²SCAN", "program": "dft", "energy_above_hull_meV_per_atom": 9, "magnetic_order": "none"}, "notes_on_the_results": {"notes": ["The plasma frequency is 6.55 eV along b, 5.99 along a and 4.58 along c, with a root mean square of 5.77. On their own k-mesh, these sums have 0.32 states per eV and atom at the Fermi level.", "The resistivity times λ is 9.94 × 10⁻¹⁶ Ω m² along b, 12.0 along a and 17.9 along c, with a harmonic mean of 12.5."]}, "run_times": {"this_property": ["r²SCAN single point with band energies (8 atoms, 400 k-points, bands at 120 k-points): 38 s on 4 vCPUs (AMD EPYC).", "r²SCAN single point with band energies, 10 runs (8 atoms, 400 k-points): from 16 s (bands at 283 k-points) to 35 s (bands at 1,840 k-points) on 16 vCPUs (AMD EPYC), summing to 4.0 min.", "BoltzTraP2, band interpolation and Boltzmann transport, 4 runs (8 atoms, 5 bands): from 9 s (120 irreducible k-points) to 25 s (1,840 irreducible k-points) on 4 vCPUs (AMD EPYC), summing to 57 s.", "BoltzTraP2, band interpolation and Boltzmann transport (8 atoms, 5 bands, 4,928 irreducible k-points): 1.7 min on 32 vCPUs (AMD EPYC).", "Together these used 2.1 vCPU-hours."]}}